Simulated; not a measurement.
{"formula": "MgTiRhGa", "space_group": "F-43m", "property": "second-order optical susceptibility", "method": {"name": "r²SCAN perturbation theory to third order, for the electrons at low frequency with the ions held", "program": "The DFT code, with our own scripts for the figures over directions", "known_error": "In our tests on CdTe, ZnGeP₂, GaAs and ZnO, whose gaps in r²SCAN are under 1.5 eV, the largest entries were 1.2, 1.2, 1.35 and 3.2 times those measured with infrared light (ZnO's by Zu et al., arXiv:2304.14532), and a smaller entry was far rougher."}, "notes": ["The response has local fields but no excitons, and keeps r²SCAN's own gap, which is about 0.9 eV on its k-mesh, though a mesh can miss the band edges.", "d is half of χ⁽²⁾, in Voigt's notation with x, y and z along a, b and c. Symmetry, and Kleinman's at low frequency, gives the entries that aren't listed, and all change sign in the inverted crystal.", "A powder's d is Kurtz and Perry's root mean square over orientations, which ignores phase matching. The largest d is a size, without its sign.", "A direction in square brackets is a lattice vector's.", "The remaining notes are on the crystal's structure and ground state.", "In an intermetallic compound, boride, carbide or silicide of a transition metal, the gap in r²SCAN can be too wide as well as too narrow."], "values": {"powder_d_pm_per_V": 24.1, "largest_d_with_pump_and_harmonic_polarised_alike_pm_per_V": 33.0, "light_polarised_for_that_d": "along [111]", "d_pm_per_V": {"d14": 28.6}, "refractive_index": 4.642, "miller_ratio_pm_per_V": 0.003}, "structure": {"cell": {"a": 6.202}, "sites": [["Mg", "4a", 0, 0, 0], ["Ti", "4c", 0.25, 0.25, 0.25], ["Rh", "4b", 0.5, 0.5, 0.5], ["Ga", "4d", 0.75, 0.75, 0.75]], "relaxed_in": "r²SCAN", "starting_structure": "a calculated one from the Open Quantum Materials Database"}, "ground_state": {"method": "r²SCAN", "program": "dft", "energy_above_hull_meV_per_atom": 65, "magnetic_order": "none"}, "notes_on_the_results": {"notes": ["Miller's ratio is the powder's d over the cube of the mean linear susceptibility. The run bounds its own numerical error at 0.08 pm/V in an entry of d."]}, "run_times": {"this_property": ["r²SCAN DFPT Raman tensors and χ⁽²⁾ with their ground state (4 atoms, 6×6×6 k-mesh, 8×8×8 k-mesh for the density and further k-points of its own for the field's response): 24 s on 16 vCPUs (Intel Xeon)."]}}